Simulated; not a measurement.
{"formula": "Hf2Cd", "space_group": "I4/mmm", "property": "orbital make-up of the electronic states", "method": {"name": "r²SCAN, with Löwdin's projections of the states", "program": "our DFT code", "known_error": "In our tests on 61 crystals, our DFT code and VASP agreed within 0.05 eV on a centre and 1 point on a share nine times in ten, but another choice of orbitals often changes a share by 10 to 60% of itself, and typically moves a centre by 0.1 eV, or by 0.3 for an early metal's d and 0.7 for a metal's p."}, "notes": ["Our DFT code projects the states on free atoms' orbitals, made orthogonal by Löwdin's method, and our own script averages over energy, so counts and shares are approximate.", "A shell's centre is the mean energy of the middle 80% of its filled states, over all its element's atoms, and its marks are the means around their 10% and 90% points. Its count includes its share of the bonds, so a formally empty shell has one too.", "In our tests against measurement (in arXiv:1505.05245 and arXiv:2007.11150), r²SCAN put the d states of Zn and Cd 1.6 to 3.2 eV too high.", "Energies are from the Fermi level, and states are counted down to −17 eV. A shell may have gaps between its marks, so its centre is a mean and needn't be a level. Weight in a distant band can pull a mark far out, and the centre too.", "Densities of states are of both spins, and are converged to about 5%, except beside narrow peaks and in dips. Those at the Fermi level are averaged over about 0.1 eV, so beside a steep edge they take in its tail.", "The rest of the states lies in shells that aren't named, such as most elements' outer s, or in no orbital, as between the atoms. Most metals' empty p shells aren't projected on, so their neighbours' counts and shares take in part of that weight.", "These states are calculated without spin–orbit coupling, which would split Hf 5d."], "values": {"filled_shells": {"Hf 5d": {"electrons_per_atom": 3.2, "centre_eV": -1.72, "lower_mark_eV": -3.7, "upper_mark_eV": -0.5}, "Cd 4d": {"electrons_per_atom": 9.9, "centre_eV": -8.98, "lower_mark_eV": -9.4, "upper_mark_eV": -8.6}}, "states_at_the_fermi_level_per_eV_per_atom": 0.54, "mean_states_per_eV_per_atom_in_ranges_from_the_fermi_level": {"−1.5 to 0 eV": 0.86, "−0.3 to 0 eV": 0.66, "0 to 0.3 eV": 0.51, "0 to 1.5 eV": 0.71}, "shares_at_the_fermi_level_percent": {"Hf 5d": 76, "the rest": 24}, "states_at_the_fermi_level_per_eV_per_atom_of_its_element": {"Hf 5d": 0.62, "Cd 4d": 0.007}}, "structure": {"cell": {"a": 3.065, "c": 13.796}, "sites": [["Hf", "4e", 0, 0, 0.3279], ["Cd", "2a", 0, 0, 0]], "relaxed_in": "r²SCAN", "starting_structure": "a calculated one from the Materials Project"}, "ground_state": {"method": "r²SCAN", "program": "our DFT code", "energy_above_hull_meV_per_atom": 0, "magnetic_order": "none"}, "notes_on_the_results": {"notes": ["Within 1.5 eV of the Fermi level the density of states, per eV and atom and averaged over about 0.1 eV, is highest (1.29) at −0.90 eV. It stays above half of that from −1.63 to −0.63 eV, which reaches beyond those 1.5 eV. Within 1.5 eV of the Fermi level it is lowest (0.42) at +1.05 eV."]}, "run_times": {"this_property": ["Our DFT code, r²SCAN single point with density of states (3 atoms, 12×12×12 k-mesh, 22×22×22 k-mesh for the density of states): 36 s on 4 vCPUs (AMD EPYC)."]}}